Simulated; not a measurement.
{"formula": "VRh2Pt", "space_group": "Amm2", "property": "orbital make-up of the electronic states", "method": {"name": "r²SCAN, with Löwdin's projections of the states", "program": "our DFT code", "known_error": "In our tests on 61 crystals, our DFT code and VASP agreed within 0.05 eV on a centre and 1 point on a share nine times in ten, but another choice of orbitals often changes a share by 10 to 60% of itself, and typically moves a centre by 0.1 eV, or by 0.3 for an early metal's d and 0.7 for a metal's p."}, "notes": ["Our DFT code projects the states on free atoms' orbitals, made orthogonal by Löwdin's method, and our own script averages over energy, so counts and shares are approximate.", "A shell's centre is the mean energy of the middle 80% of its filled states, over all its element's atoms, and its marks are the means around their 10% and 90% points. Its count includes its share of the bonds, so a formally empty shell has one too.", "Energies are from the Fermi level, and states are counted down to −12 eV, or −17 for V 3d. A shell may have gaps between its marks, so its centre is a mean and needn't be a level. Weight in a distant band can pull a mark far out, and the centre too.", "Densities of states are of both spins, and are converged to about 5%, except beside narrow peaks and in dips. Those at the Fermi level are averaged over about 0.1 eV, so beside a steep edge they take in its tail.", "The rest of the states lies in shells that aren't named, such as most elements' outer s, or in no orbital, as between the atoms. Most metals' empty p shells aren't projected on, so their neighbours' counts and shares take in part of that weight.", "These states are calculated without spin–orbit coupling, which would split Pt 5d."], "values": {"filled_shells": {"V 3d": {"electrons_per_atom": 3.8, "centre_eV": -2.47, "lower_mark_eV": -5.6, "upper_mark_eV": -0.6}, "Rh 4d": {"electrons_per_atom": 8.2, "centre_eV": -3.22, "lower_mark_eV": -5.7, "upper_mark_eV": -1.0}, "Pt 5d": {"electrons_per_atom": 8.8, "centre_eV": -4.41, "lower_mark_eV": -6.3, "upper_mark_eV": -1.6}}, "states_at_the_fermi_level_per_eV_per_atom": 0.76, "mean_states_per_eV_per_atom_in_ranges_from_the_fermi_level": {"−1.5 to 0 eV": 0.91, "−0.3 to 0 eV": 0.6, "0 to 0.3 eV": 0.83, "0 to 1.5 eV": 1.41}, "shares_at_the_fermi_level_percent": {"Rh 4d": 54, "V 3d": 22, "Pt 5d": 19, "the rest": 5}, "states_at_the_fermi_level_per_eV_per_atom_of_its_element": {"V 3d": 0.67, "Rh 4d": 0.82, "Pt 5d": 0.56}}, "structure": {"cell": {"a": 4.309, "b": 5.424, "c": 9.446}, "sites": [["V", "2a", 0, 0, 0], ["V", "2b", 0.5, 0, 0.3408], ["Rh", "2a", 0, 0, 0.5033], ["Rh", "2b", 0.5, 0, 0.8397], ["Rh", "4d", 0, 0.2493, 0.2585], ["Pt", "4e", 0.5, 0.2475, 0.0895]], "relaxed_in": "r²SCAN", "starting_structure": "a calculated one from the Open Quantum Materials Database"}, "ground_state": {"method": "r²SCAN", "program": "our DFT code", "energy_above_hull_meV_per_atom": 3, "magnetic_order": "none"}, "notes_on_the_results": {"notes": ["Within 1.5 eV of the Fermi level the density of states, per eV and atom and averaged over about 0.1 eV, is highest (1.80) at +1.10 eV. Within 1.5 eV of the Fermi level it is lowest (0.55) at −0.20 eV."]}, "run_times": {"this_property": ["Our DFT code, r²SCAN single point with density of states (8 atoms, 8×8×8 k-mesh, 2,940-point k-mesh for the density of states): 1.7 min on 16 vCPUs (Intel Xeon)."]}}